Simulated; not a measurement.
{"formula": "V6GeSb", "space_group": "Pm-3", "property": "surface energy and work function", "of": {"face": "(1 1 1)", "terminations": ["Ge, with 3 V at 0.72 Å beneath it as cut", "3 V, with Sb at 0.67 Å beneath it as cut"]}, "method": {"name": "r²SCAN on a slab", "program": "dft", "known_error": "In our r²SCAN tests, work functions were 0.2 eV too low on average and up to 0.7 (37 faces of 16 crystals), and five elements' mean surface energies within 21% of measurement; compounds' are untested."}, "notes": ["The surface stress is rough: in our test on one face of a metal, it went from 0.8 to 1.9 N/m with the mesh and the thickness.", "The cut breaks 37.2 V–V (2.50 to 2.96 Å), 14.9 V–Ge (2.68 Å) and 14.9 V–Sb (2.72 Å) bonds per nm², for the two new faces together.", "The slab's two sides differ, so its energy and stress are their means, and any pair of numbers is in the order of the terminations.", "The slab is bare and stoichiometric. A learned potential (PET-OMat) chose its cut and starting positions, from which r²SCAN relaxed it, with its middle held. A reconstruction may have been missed, and no other thickness was tried.", "The values leave out spin–orbit coupling."], "structure": {"cell": {"a": 4.826}, "sites": [["V", "6f", 0.2405, 0, 0.5], ["Ge", "1a", 0, 0, 0], ["Sb", "1b", 0.5, 0.5, 0.5]], "relaxed_in": "r²SCAN", "starting_structure": "a calculated one, made by putting other elements into a structure from the Materials Project or the Crystallography Open Database and relaxing it with the learned potential PET-OMat", "slab": {"atoms": 32, "thickness_A": 11.1, "surface_cell": {"a": 6.82, "b": 6.82, "gamma": 60.0}}}, "values": {"mean_surface_energy_J_per_m2": 2.3, "work_function_eV": [4.2, 3.85], "mean_tensile_surface_stress_averaged_over_directions_N_per_m": 1.0, "outer_atoms_move_out_from_slab_middle_A": [{"Ge": -0.29}, {"V": -0.15}]}, "ground_state": {"method": "r²SCAN", "program": "dft", "energy_above_hull_meV_per_atom": 16, "magnetic_order": "none"}, "notes_on_the_results": {"notes": ["Another cut of this face gives 2.27 J/m²."]}, "run_times": {"this_property": ["The learned potential PET-OMat, first guess at the structure, which DFT may not use (8 atoms): 10 s on 4 vCPUs (Intel Xeon).", "The learned potential PET-OMat, screening and relaxations of candidate slabs, 3 runs (at most 112 atoms): from 49 s (1 face) to 2.2 min (9 faces) on 16 vCPUs, summing to 3.9 min.", "r²SCAN relaxation in a fixed cell, 7 runs (cell with vacuum): from 36 s (32 atoms, 36 k-points, 5 steps) to 4.1 min (64 atoms, 24 k-points, 7 steps) on 16 vCPUs (AMD EPYC), summing to 14 min.", "r²SCAN single point, 11 runs: from 18 s (16 atoms, 896 k-points) to 1.8 min (64 atoms, 48 k-points, cell with vacuum) on 16 vCPUs, summing to 11 min.", "r²SCAN single point, 3 runs (8 atoms): from 38 s (1,536 k-points) to 72 s (1,824 k-points) on 4 vCPUs (Intel Xeon), summing to 2.7 min.", "Together these used 7.7 vCPU-hours.", "These runs were for 7 cuts of its faces together."]}}